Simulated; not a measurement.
{"what": "the F 1s, Si 2p and O 1s XPS lines at a defect", "defect": "a dangling bond on O, backed by one Si", "passivant": "F in place of the O", "place": "5.4 Å into the amorphous SiO₂ from interface 1, Si(001) under SiO₂", "stack": "SiO₂ on Si(001) (model 3)", "series": ["XPS lines: one dangling bond's passivants (at H115, a dangling bond on O, backed by one Si) in a stack of SiO₂ on Si(001) (model 3), by the passivant"], "model": "The clean cell has 208 atoms and is 10.9 × 10.9 Å in the plane. It repeats 18 Å of Si and 12 Å of amorphous SiO₂, with no vacuum. In the plane the Si has r²SCAN's lattice constant (a = 5.444 Å). The film is one small, fully bonded network of about 2.2 g/cm³, which stands in for the glass. The channel's atoms with one, two and three bonds to O number 2, 5 and 2 at interface 1, and 2, 5 and 0 at interface 2. The cell is one of 48 networks that were annealed by switching bonds under a model of springs, with six H atoms on chosen sorts of site. The learned potential PET-MAD relaxed the lowest, and r²SCAN chose among eight for a low energy, a clean gap, a small field in the channel and a usual density. The cell was aged until 47 anneals and pushes with PET-MAD proposed nothing that r²SCAN put 0.01 eV lower. r²SCAN then relaxed its atoms and its period. A real interface has many local structures, and this is only one. The disorder of so small a cell leaves a built-in field of about 0.5 V/nm in the film, in HSE06, which shifts its levels with depth.", "method": "XPS binding energies by ΔSCF in VASP 6.6.1, with plane waves to 420 eV and PAW potentials, in the screened hybrid HSE06, the meta-GGA r²SCAN and the GGA PBEsol, each self-consistent. A binding energy is the total energy with one core electron taken from one atom, less the ground state's, with the atoms held. The valence electrons relax about the hole. The hole is spherical and has no spin, and the other core electrons are frozen, so there are no multiplets, spin–orbit splittings, satellites or widths. The structures were relaxed beforehand in our DFT code's HSE06. The runs have the one k-point (¼, ¼, ¼). The electron leaves the cell, and the hole's periodic images are removed by this study's own solution of Komsa and Pasquarello's model, with the layers' calculated optical permittivities. That leaves a lone hole at its nearest interface, with the thick layer on each side going on for ever, and with any layer of under 8.5 Å between them as it is. No layer has free carriers. The defect has the lowest form that a search found near its site, from starts that were built by rule or proposed by learned potentials. It's named as it was built, and its bonds show what it became. Only a few of the added and near atoms have a hole. Most near ones were picked for a bond to an added atom or for the largest change of their potential in our DFT code, so they aren't typical. Each charge has the spin that a search for lower electronic states found in our DFT code, and keeps it with the hole. Of the charges that stayed at the defect, those given are up to three that HSE06 has lowest as the Fermi level crosses the gap of Si, with the one at its top, and the neutral one of a bare O vacancy. None under −4 was tried, and those over +4 only for some impurities and added protons. The defect's own images are removed by that model too, with static permittivities, and its cell is lined up with the clean stack at the far atoms. The PAW files are F, H, O and Si_GW. VASP's warning from BRMIX comes once, as a charged cell's run starts from neutral atoms' densities, and is harmless there. Where mixing didn't settle, a run went on by direct minimisation, and any error from FEXCP is that first try's.", "known_errors": "Against measurements, this study's HSE06 values (r²SCAN's at metals) were off on average by 0.32 eV (28.4%) in 55 shifts of atoms at interfaces or defects (with the right sign in 50 of the 51 of 0.3 eV or more), 0.33 eV (12.1%) in 16 shifts between layers (with the right sign in 16 of the 16 of 0.3 eV or more) and 0.42 eV (42% of a typical shift of 1 eV) in 38 lines counted from another element's or from a metal's Fermi level. Our marks are 25% with nine right signs in ten for each of the first two groups, and 0.5 eV for the third. By those, the first misses. Without GeO₂'s values, whose miss led us to change Ge's PAW file, the first group was 0.29 eV (26.6%) off, and the first misses. 49 more measured values have no calculated one. A measured peak's assignment to a bonding is itself often inferred, and some were measured on another shell, as Ga's and Ge's 3d. Of the shifts in the first two groups, Si's 36 were 0.20 eV (10.8%) off; O's 12 were 0.50 eV (32.1%) off. As a test of the frozen core, HSE06's shifts between gas molecules were set against all-electron ΔSCF in PySCF: F 1s was, on average over 9 shifts, 0.05 eV (3%) off, mostly too large; Si 2p was, on average over 5 shifts, 0.26 eV (12%) too large; O 1s was, on average over 15 shifts, 0.02 eV (1%) off. In r²SCAN, a cell of twice the area moved six shifts in three clean stacks by up to 0.04 eV (4% of a shift of 1 eV), and a 4 × 4 mesh of k-points by up to 0.01. A shift between two layers includes this model's interface dipole. Its error can only be judged from the band offsets, which have the functional's own error too. In our DFT code's HSE06 its barrier for holes from Si into amorphous SiO₂, as a mean over its interfaces, is 0.69 eV (15%) under the median of 4 laboratories' measurements. Over this study's defects the size checks average 0.02, 0.03 and 0.07 eV at charges 0, ±1 and ±2 (about 9, 3 and 6% of the initial-state changes), though far-reaching forms have none. At ±3 and ±4, where few have one, the correction for the defect's images averages 0.4 eV (25%). No higher charge has one, so those are the least sure. ", "conventions": "A shift is positive where the binding energy is higher, and counts from a layer's mean line in the clean stack: Si 2p from that of the Si and O 1s from that of the amorphous SiO₂. A mean line is that of the layer's regular inner atoms, with their mean initial state and the mean screening of up to three of them. A shift's initial-state part is that of the core's Kohn–Sham level in the ground state, and its final-state part is the rest, which comes from how the hole is screened. Each binding energy is calculated as a difference from the same line in a gas, and put on an absolute scale by the measured F 1s at 694.23 eV in HF (as given in Huang, J. Chem. Theory Comput., 20, 7990, 2024), Si 2p at 107.3 eV in SiH₄ (as given in Ozaki, arXiv:1607.05544, 2016) and O 1s at 539.9 eV in H₂O (as given in Huang, J. Chem. Theory Comput., 20, 7990, 2024). A shift uses no measured value. The valence edge of Si is its bulk's, at the layer's middle in the clean stack, in each functional's own bands, and a crystal's includes spin–orbit coupling. Its distance from this cell's last filled level is our DFT code's, with r²SCAN's for PBEsol. A measurement from the Fermi level is higher by that level's height over the edge. An IAO charge is an atom's charge in our DFT code's intrinsic atomic orbitals, in HSE06, without the hole. Atoms keep their numbers in the clean stack. A depth counts from the plane that divides two layers, which an interface's own atoms can lie on either side of. Both interfaces are Si(001) under SiO₂. Added atoms follow the last. A change is an atom's binding energy with the defect, less its own in the clean stack. Places in Å count from the defect's centre, with z across the layers.", "mean_lines_of_the_clean_stack": [{"line": "Si 2p", "layer": "Si", "inner_atoms": 72, "of_which_a_hole_counts_in_the_mean": 1, "shift_eV": "the zero", "Si 2p binding energy from the valence edge of Si, eV": {"HSE06": 99.15, "r²SCAN": 99.28, "PBEsol": 99.6}, "standard_deviation_of_their_initial_state_shifts_in_PBEsol_eV": 0.08, "slope_of_the_layer's_initial_state_shifts_along_z_in_PBEsol_eV_per_nm": -0.02, "part of the line that is screening by the other layers, in the continuum model, eV": 0.02}, {"line": "Si 2p", "layer": "amorphous SiO₂", "inner_atoms": 17, "of_which_a_hole_counts_in_the_mean": 3, "shift_eV": {"HSE06": 4.18, "r²SCAN": 4.29, "PBEsol": 3.9}, "Si 2p binding energy from the valence edge of Si, eV": {"HSE06": 103.33, "r²SCAN": 103.57, "PBEsol": 103.5}, "standard_deviation_of_their_initial_state_shifts_in_PBEsol_eV": 0.23, "slope_of_the_layer's_initial_state_shifts_along_z_in_PBEsol_eV_per_nm": 0.71, "part of the line that is screening by the other layers, in the continuum model, eV": -0.23}, {"line": "O 1s", "layer": "amorphous SiO₂", "inner_atoms": 27, "of_which_a_hole_counts_in_the_mean": 3, "shift_eV": "the zero", "O 1s binding energy from the valence edge of Si, eV": {"HSE06": 532.31, "r²SCAN": 532.62, "PBEsol": 532.79}, "standard_deviation_of_their_initial_state_shifts_in_PBEsol_eV": 0.16, "slope_of_the_layer's_initial_state_shifts_along_z_in_PBEsol_eV_per_nm": 0.71, "part of the line that is screening by the other layers, in the continuum model, eV": -0.23}], "the_same_atoms_in_the_clean_stack": [{"atom": "Si124", "place": "3.8 Å into the amorphous SiO₂ from interface 1", "bonds_angstrom": {"O177": 1.607, "O114": 1.61, "O157": 1.619, "O166": 1.637}, "iao_charge": 1.84, "Si 2p shift, eV": {"HSE06": 3.75, "r²SCAN": 3.86, "PBEsol": 3.48}, "parts_of_PBEsol's_shift_eV": {"initial_state": 1.06, "final_state": 2.42}}, {"atom": "O148", "place": "4.7 Å into the amorphous SiO₂ from interface 2", "bonds_angstrom": {"Si142": 1.615, "Si119": 1.625}, "bond_angles_degrees": [150], "iao_charge": -0.92, "O 1s shift, eV": {"HSE06": 0.26, "r²SCAN": 0.26, "PBEsol": 0.26}, "parts_of_PBEsol's_shift_eV": {"initial_state": 0.37, "final_state": -0.11}}], "with_the_defect": [{"charge": "0", "net_spin_moment_mu_B": 0, "Fermi levels at which our DFT code's HSE06 has it lowest of the charges that stayed at the defect, in eV over the valence edge of Si where that layer comes nearest, in a gap of 1.13 eV": [0.0, 1.13], "place": "5.4 Å into the amorphous SiO₂ from interface 1", "new_bonds_angstrom": {"Si124–F209": 1.58}, "atoms_with_a_hole": [{"atom": "F209", "which": "added", "place": "5.4 Å into the amorphous SiO₂ from interface 1", "bonds_angstrom": {"Si124": 1.577}, "iao_charge": -0.55, "F 1s binding energy from the valence edge of Si, eV": {"HSE06": 686.37, "r²SCAN": 686.72, "PBEsol": 686.81}}, {"atom": "Si124", "which": "bonded to the added F", "place": "3.8 Å into the amorphous SiO₂ from interface 1", "bonds_angstrom": {"F209": 1.577, "O177": 1.599, "O157": 1.605, "O166": 1.621}, "iao_charge": 1.92, "Si 2p shift, eV": {"HSE06": 4.42, "r²SCAN": 4.52, "PBEsol": 4.11}, "parts_of_PBEsol's_shift_eV": {"initial_state": 1.58, "final_state": 2.53}, "change_eV": {"HSE06": 0.67, "r²SCAN": 0.66, "PBEsol": 0.63}, "parts_of_PBEsol's_change_eV": {"initial_state": 0.52, "final_state": 0.11}}, {"atom": "O148", "which": "2.9 Å from the defect's centre", "place": "4.6 Å into the amorphous SiO₂ from interface 2", "bonds_angstrom": {"Si142": 1.598, "Si119": 1.602}, "bond_angles_degrees": [156], "iao_charge": -0.92, "O 1s shift, eV": {"HSE06": -0.12, "r²SCAN": -0.11, "PBEsol": -0.11}, "parts_of_PBEsol's_shift_eV": {"initial_state": -0.12, "final_state": 0.01}, "change_eV": {"HSE06": -0.37, "r²SCAN": -0.37, "PBEsol": -0.37}, "parts_of_PBEsol's_change_eV": {"initial_state": -0.49, "final_state": 0.12}}], "near_atoms_angstrom": {"F209": [0.0, 0.0, 0.0], "Si124": [0.1, 0.44, -1.51], "O177": [-1.09, -0.32, -2.27], "O157": [1.53, 0.02, -2.09], "O166": [-0.13, 2.04, -1.64], "O148": [1.05, 1.43, 2.29], "O168": [1.79, 2.36, 0.01], "O162": [-0.93, -0.2, 3.04], "Si126": [0.64, 3.17, -0.76], "Si119": [2.23, 2.23, 1.55], "O158": [3.53, -0.4, -0.37], "Si142": [0.34, 0.68, 3.51], "Si127": [3.02, -0.57, -1.89], "Si138": [-1.7, -1.65, -2.94], "O147": [-0.34, 3.81, 0.34], "O192": [-1.03, -3.02, -2.38], "O180": [3.62, 1.42, 1.55]}, "PBEsol's initial-state changes of the near atoms' lines, with no hole, eV": {"Si124 2p": 0.52, "O177 1s": 0.27, "O157 1s": 0.28, "O166 1s": 0.24, "O148 1s": -0.49, "O168 1s": -0.1, "O162 1s": -0.16, "Si126 2p": 0.04, "Si119 2p": -0.22, "O158 1s": 0.03, "Si142 2p": -0.22, "Si127 2p": 0.11, "Si138 2p": 0.13, "O147 1s": 0.03, "O192 1s": 0.08, "O180 1s": -0.1}}], "agreement_of_the_functionals_on_the_changes": {"margin": 0.1, "all methods": {"on_each_atom's_sign": {"agree": 2, "disagree": 0}, "on_each_pair's_order": {"agree": 1, "disagree": 0}}, "r²SCAN against HSE06": {"on_each_atom's_sign": {"agree": 2, "disagree": 0}, "on_each_pair's_order": {"agree": 1, "disagree": 0}, "mean_difference": -0.005, "mean_absolute_difference_as_percent_of_the_mean_size": 1.0, "mean_absolute_difference_in_changes_between_atoms_as_percent_of_their_mean_size": 1.0}, "PBEsol against HSE06": {"on_each_atom's_sign": {"agree": 2, "disagree": 0}, "on_each_pair's_order": {"agree": 1, "disagree": 0}, "mean_difference": -0.02, "mean_absolute_difference_as_percent_of_the_mean_size": 3.8, "mean_absolute_difference_in_changes_between_atoms_as_percent_of_their_mean_size": 3.8}}, "median minutes for one hole on 32 CPUs, with each functional starting from the last one's orbitals": {"PBEsol": 2.3, "r²SCAN": 3.4, "HSE06": 12.0}, "run_times": ["single points of the ground state in VASP, in PBEsol, then r²SCAN, then HSE06, 2 runs (207 to 208 atoms): 1,023 to 1,495 s each on 32 vCPUs (AMD EPYC).", "single points with a core hole in VASP, in PBEsol, then r²SCAN, then HSE06, 12 runs (207 to 208 atoms): 867 to 1,264 s each on 32 vCPUs (AMD EPYC, Intel Xeon)."]}